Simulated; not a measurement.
{"formula": "PtCu14Zn", "space_group": "Amm2", "property": "electric field gradients and quadrupole couplings", "method": {"name": "r²SCAN", "program": "dft", "known_error": "These runs use's own PAW data, which differ from the ground state's."}, "notes": ["The gradients are for atoms at rest. Vzz is the tensor's principal value of largest size. A coupling is the size of eQVzz/h, for the isotope's tabulated quadrupole moment Q (Stone, IAEA, INDC(NDS)-0833, 2021). A site's number counts its element's sites in the structure's order.", "Spin–orbit coupling is left out, which can move the gradients at and beside Pt. In our tests it moved some heavy elements' by next to nothing, and Bi's in Bi₂Se₃ by over half.", "We haven't compared a gradient at Pt with measurement, so the known error doesn't cover it."], "caution": "Some of these results are doubtful; see the notes after them.", "values": {"sites": {"Pt": {"Vzz_1e21_V_per_m2": -4.87, "asymmetry": 0.67, "Vzz_axis": "along c"}, "Cu1": {"Vzz_1e21_V_per_m2": null}, "Cu2": {"Vzz_1e21_V_per_m2": null}, "Cu3": {"Vzz_1e21_V_per_m2": 0.74, "asymmetry": 0.77, "isotope": "63Cu", "quadrupole_coupling_size_MHz": 3.94, "highest_NQR_line_MHz": 2.15}, "Cu4": {"Vzz_1e21_V_per_m2": -2.0, "asymmetry": 0.05, "isotope": "63Cu", "quadrupole_coupling_size_MHz": 10.6, "highest_NQR_line_MHz": 5.33}, "Cu5": {"Vzz_1e21_V_per_m2": -3.72, "asymmetry": 0.45, "isotope": "63Cu", "quadrupole_coupling_size_MHz": 19.8, "highest_NQR_line_MHz": 10.2}, "Cu6": {"Vzz_1e21_V_per_m2": null}, "Cu7": {"Vzz_1e21_V_per_m2": -2.27, "asymmetry": 0.4, "isotope": "63Cu", "quadrupole_coupling_size_MHz": 12.1, "highest_NQR_line_MHz": 6.19}, "Zn": {"Vzz_1e21_V_per_m2": -4.99, "asymmetry": 0.05, "isotope": "67Zn", "quadrupole_coupling_size_MHz": 14.7, "highest_NQR_line_MHz": 4.41}}}, "structure": {"cell": {"a": 8.392, "b": 5.087, "c": 8.89}, "sites": [["Pt", "2a", 0, 0, 0], ["Cu", "2b", 0.5, 0, 0.1708], ["Cu", "2b", 0.5, 0, 0.6692], ["Cu", "4c", 0.252, 0, 0.3341], ["Cu", "4c", 0.2558, 0, 0.833], ["Cu", "4d", 0, 0.2497, 0.2501], ["Cu", "4e", 0.5, 0.2485, 0.4191], ["Cu", "8f", 0.2568, 0.2488, 0.5858], ["Zn", "2a", 0, 0, 0.5005]], "relaxed_in": "r²SCAN", "starting_structure": "a calculated one from the Alexandria database"}, "ground_state": {"method": "r²SCAN", "program": "dft", "energy_above_hull_meV_per_atom": 22, "magnetic_order": "none"}, "notes_on_the_results": {"notes": ["In 10²¹ V/m², Vzz comes out as +0.21 (asymmetry 0.01) at Cu1, −0.66 (asymmetry 0.18) at Cu2 and +0.21 (asymmetry 0.92) at Cu6. That isn't given as a value, since it changes much with the k-points.", "At Pt, a coarser mesh of k-points changes the gradient by 8%.", "By Löwdin's projections in the DFT code, Pt's d orbitals hold 9.28 electrons, and dxy + dx²−y² − (dxz + dyz)/2 − dz² is +0.02, with z along the axis of Vzz. These counts move charge from anions to cations, so they compare only between sites with like neighbours, and to about 0.03 electron. A positive imbalance makes Vzz more positive, but uneven p orbitals, which aren't counted, often outweigh it.", "The gradient at Pt is what is left of large parts that cancel.", "At Cu3, Cu4, Cu5, Cu7 and Zn, a coarser mesh of k-points may change the gradient by up to a quarter, or by 0.04 × 10²¹ V/m² where it is small.", "Where the asymmetry is near 1, Vzz's sign and axis say little."]}, "run_times": {"this_property": ["r²SCAN single point with electric field gradients (16 atoms, 1,080 k-points): 3.7 min on 4 vCPUs (Intel Xeon).", "r²SCAN single point with electric field gradients on a coarser k-mesh as a check (16 atoms, 500 k-points): 3.0 min on 4 vCPUs (Intel Xeon).", "r²SCAN single point (16 atoms, 1,200 k-points): 64 s on 16 vCPUs (AMD EPYC).", "Together these used 44 vCPU-minutes."]}}